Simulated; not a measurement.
{"material": "amorphous Y₀.₇Ta₀.₃O₁.₅₄N₀.₁₇ on GaN", "family": "amorphous insulators on GaN and silicon carbide", "design": {"channel": "GaN", "host": "Y", "guest": "Ta", "share": 0.3, "nitrogen": 0.1}, "what": "one periodic stack of amorphous Y₀.₇Ta₀.₃O₁.₅₄N₀.₁₇ and GaN(0001), with two interfaces", "formula": "Ga120Ta12Y28H18N128O69", "method": "Quenched from the melt with the learned potential PET-MAD, and partly relaxed in r²SCAN with the channel's inner planes held. The barriers use this stack's line-up, HSE06 edges for the channel, and dielectric-dependent PBE0 edges for the vibrating glass. The channel is two mirrored halves, whose backs are capped with hydrogen and face each other across a gap.", "check_against_measurements": {"summary": "Barriers for holes were compared with 18 photoemission values from three groups, mostly of simple oxides on GaN. A change of insulator within one group's values was 0.63 eV off, against 1.03 eV for predicting no change, but among the metal oxides alone it was hardly better than predicting no change. Barriers for electrons failed the same check (1.6 eV off, no better than no change), and oxynitrides, the interface's own dipole and the other properties are unchecked.", "properties": {"barrier for holes": {"bar": "missed, with an error in a change of 0.63 eV, where 0.5 was allowed and predicting no change gives 1.03", "least_change_taken_as_resolved": "0.65 eV"}}, "failed": {"barrier for electrons": "an error in a change of 1.63 eV, against a bar of 0.50 and 1.60 for predicting no change"}}, "known_limit": "Against 12 measured cases on GaN and SiC, ten of this method's conduction edges were within about 0.8 eV, as often high as low. MgO's was about 3 eV too low, and that of an oxide of Al and Ti 1.5 eV too high. So a change in the barrier for electrons between insulators was no better than predicting none.", "caveats": ["By our own rule, a cell is partly crystallised if its cations' strongest Bragg peak is over half a perfect crystal's. Glassy ones have 0.15 to 0.4 of it, and some lie between.", "The hybrid's gaps of these glasses can miss those of real films by about 2 eV either way. Silica's is 9.9 eV against a measured 8.9 (Afanas'ev and Stesmans, 2000), and MgO's barriers on GaN are 2.3 eV for holes and 0.1 for electrons, against a measured 1.2 and 2.8 (Supardan and colleagues, 2019)."], "quench_ps": 13.8, "partly_crystallised": false, "strongest_bragg_peak_of_the_cations": 0.213, "barriers_ev": {"electrons": 1.289, "holes": 0.824}, "r2scan_gap_at_one_k_point_ev": 2.07, "largest_force_left_ev_angstrom": 0.081, "structure_from_learned_potential": {"lattice_angstrom": [[9.567, 5.524, 0.0], [-9.567, 5.524, 0.0], [0.0, 0.0, 47.023]], "sites_fractional": [["Ga", 0.0043, 0.503, 0.597], ["Ga", 0.1644, 0.8373, 0.5932], ["Ga", 0.9988, 0.9996, 0.5955], ["Ga", 0.1647, 0.336, 0.598], ["Ga", 0.3434, 0.6729, 0.5979], ["Ga", 0.3332, 0.1695, 0.5879], ["Ga", 0.5001, 0.4957, 0.6031], ["Ga", 0.6734, 0.828, 0.5969], ["Ga", 0.4977, 0.0065, 0.5935], ["Ga", 0.6728, 0.3355, 0.5953], ["Ga", 0.8335, 0.663, 0.5992], ["Ga", 0.8257, 0.1614, 0.5986], ["N", 0.1734, 0.6714, 0.5836], ["N", 0.3306, 0.0018, 0.5801], ["N", 0.1655, 0.1695, 0.5827], ["N", 0.3352, 0.5012, 0.5849], ["N", 0.5078, 0.8394, 0.5837], ["N", 0.5029, 0.3349, 0.5832], ["N", 0.665, 0.6586, 0.5841], ["N", 0.8334, 0.0, 0.5831], ["N", 0.6683, 0.1681, 0.5818], ["N", 0.8383, 0.5027, 0.5827], ["N", 0.9941, 0.8312, 0.5825], ["N", 0.9951, 0.3304, 0.5843], ["Ga", 0.1678, 0.6662, 0.5416], ["Ga", 0.3332, 0.9989, 0.5391], ["Ga", 0.1644, 0.1673, 0.5404], ["Ga", 0.3346, 0.5003, 0.5429], ["Ga", 0.5013, 0.8332, 0.5418], ["Ga", 0.5029, 0.337, 0.541], ["Ga", 0.6664, 0.6648, 0.5426], ["Ga", 0.8323, 0.0, 0.5416], ["Ga", 0.6681, 0.1674, 0.5409], ["Ga", 0.8348, 0.5015, 0.5415], ["Ga", 0.9975, 0.8321, 0.5412], ["Ga", 0.9987, 0.3326, 0.5423], ["N", 0.0, 0.5, 0.5278], ["N", 0.1667, 0.8333, 0.5278], ["N", 0.0, 0.0, 0.5278], ["N", 0.1667, 0.3333, 0.5278], ["N", 0.3333, 0.6667, 0.5278], ["N", 0.3333, 0.1667, 0.5278], ["N", 0.5, 0.5, 0.5278], ["N", 0.6667, 0.8333, 0.5278], ["N", 0.5, 0.0, 0.5278], ["N", 0.6667, 0.3333, 0.5278], ["N", 0.8333, 0.6667, 0.5278], ["N", 0.8333, 0.1667, 0.5278], ["Ga", 0.0, 0.5, 0.4862], ["Ga", 0.1667, 0.8333, 0.4862], ["Ga", 0.0, 0.0, 0.4862], ["Ga", 0.1667, 0.3333, 0.4862], ["Ga", 0.3333, 0.6667, 0.4862], ["Ga", 0.3333, 0.1667, 0.4862], ["Ga", 0.5, 0.5, 0.4862], ["Ga", 0.6667, 0.8333, 0.4862], ["Ga", 0.5, 0.0, 0.4862], ["Ga", 0.6667, 0.3333, 0.4862], ["Ga", 0.8333, 0.6667, 0.4862], ["Ga", 0.8333, 0.1667, 0.4862], ["N", 0.1667, 0.6667, 0.4726], ["N", 0.3333, 1.0, 0.4726], ["N", 0.1667, 0.1667, 0.4726], ["N", 0.3333, 0.5, 0.4726], ["N", 0.5, 0.8333, 0.4726], ["N", 0.5, 0.3333, 0.4726], ["N", 0.6667, 0.6667, 0.4726], ["N", 0.8333, 1.0, 0.4726], ["N", 0.6667, 0.1667, 0.4726], ["N", 0.8333, 0.5, 0.4726], ["N", 0.0, 0.8333, 0.4726], ["N", 1.0, 0.3333, 0.4726], ["Ga", 0.1667, 0.6667, 0.431], ["Ga", 0.3333, 1.0, 0.431], ["Ga", 0.1667, 0.1667, 0.431], ["Ga", 0.3333, 0.5, 0.431], ["Ga", 0.5, 0.8333, 0.431], ["Ga", 0.5, 0.3333, 0.431], ["Ga", 0.6667, 0.6667, 0.431], ["Ga", 0.8333, 1.0, 0.431], ["Ga", 0.6667, 0.1667, 0.431], ["Ga", 0.8333, 0.5, 0.431], ["Ga", 0.0, 0.8333, 0.431], ["Ga", 1.0, 0.3333, 0.431], ["N", 0.0, 0.5, 0.4174], ["N", 0.1667, 0.8333, 0.4174], ["N", 0.0, 0.0, 0.4174], ["N", 0.1667, 0.3333, 0.4174], ["N", 0.3333, 0.6667, 0.4174], ["N", 0.3333, 0.1667, 0.4174], ["N", 0.5, 0.5, 0.4174], ["N", 0.6667, 0.8333, 0.4174], ["N", 0.5, 0.0, 0.4174], ["N", 0.6667, 0.3333, 0.4174], ["N", 0.8333, 0.6667, 0.4174], ["N", 0.8333, 0.1667, 0.4174], ["Ga", 0.0, 0.5, 0.3757], ["Ga", 0.1667, 0.8333, 0.3757], ["Ga", 0.0, 0.0, 0.3757], ["Ga", 0.1667, 0.3333, 0.3757], ["Ga", 0.3333, 0.6667, 0.3757], ["Ga", 0.3333, 0.1667, 0.3757], ["Ga", 0.5, 0.5, 0.3757], ["Ga", 0.6667, 0.8333, 0.3757], ["Ga", 0.5, 0.0, 0.3757], ["Ga", 0.6667, 0.3333, 0.3757], ["Ga", 0.8333, 0.6667, 0.3757], ["Ga", 0.8333, 0.1667, 0.3757], ["N", 0.1667, 0.6667, 0.3621], ["N", 0.3333, 1.0, 0.3621], ["N", 0.1667, 0.1667, 0.3621], ["N", 0.3333, 0.5, 0.3621], ["N", 0.5, 0.8333, 0.3621], ["N", 0.5, 0.3333, 0.3621], ["N", 0.6667, 0.6667, 0.3621], ["N", 0.8333, 1.0, 0.3621], ["N", 0.6667, 0.1667, 0.3621], ["N", 0.8333, 0.5, 0.3621], ["N", 0.0, 0.8333, 0.3621], ["N", 1.0, 0.3333, 0.3621], ["H", 0.3333, 1.0, 0.3404], ["H", 0.1667, 0.1667, 0.3404], ["H", 0.3333, 0.5, 0.3404], ["H", 0.5, 0.8333, 0.3404], ["H", 0.6667, 0.6667, 0.3404], ["H", 0.6667, 0.1667, 0.3404], ["H", 0.8333, 0.5, 0.3404], ["H", 0.0, 0.8333, 0.3404], ["H", 1.0, 0.3333, 0.3404], ["Ga", 0.0021, 0.5, 0.0], ["Ga", 0.1694, 0.8359, 0.9991], ["Ga", 0.9981, 0.9983, 0.9989], ["Ga", 0.162, 0.3296, 0.0017], ["Ga", 0.3366, 0.6657, 0.998], ["Ga", 0.3324, 0.1711, 0.0011], ["Ga", 0.4993, 0.4972, 0.0014], ["Ga", 0.6661, 0.8278, 0.0008], ["Ga", 0.5062, 0.9986, 0.9998], ["Ga", 0.6621, 0.3293, 0.9987], ["Ga", 0.839, 0.6713, 0.9993], ["Ga", 0.8307, 0.1657, 0.9998], ["N", 0.1711, 0.668, 0.0118], ["N", 0.3364, 0.0021, 0.0128], ["N", 0.1616, 0.1629, 0.0141], ["N", 0.3305, 0.499, 0.0135], ["N", 0.4996, 0.8277, 0.0135], ["N", 0.5002, 0.3336, 0.0146], ["N", 0.6691, 0.6638, 0.0138], ["N", 0.831, 0.998, 0.0127], ["N", 0.6683, 0.1677, 0.014], ["N", 0.8344, 0.5002, 0.0124], ["N", 0.004, 0.8361, 0.0138], ["N", 0.9965, 0.3323, 0.0141], ["Ga", 0.1677, 0.6671, 0.0545], ["Ga", 0.3339, 0.0003, 0.0546], ["Ga", 0.1658, 0.1656, 0.0554], ["Ga", 0.333, 0.5004, 0.0552], ["Ga", 0.4997, 0.8324, 0.0551], ["Ga", 0.5006, 0.3334, 0.0555], ["Ga", 0.6675, 0.6662, 0.0553], ["Ga", 0.8335, 0.0001, 0.0548], ["Ga", 0.6671, 0.1672, 0.0551], ["Ga", 0.8331, 0.4998, 0.0544], ["Ga", 0.0007, 0.8339, 0.055], ["Ga", 0.999, 0.3331, 0.0554], ["N", 0.0, 0.5, 0.0688], ["N", 0.1667, 0.8333, 0.0688], ["N", 0.0, 0.0, 0.0688], ["N", 0.1667, 0.3333, 0.0688], ["N", 0.3333, 0.6667, 0.0688], ["N", 0.3333, 0.1667, 0.0688], ["N", 0.5, 0.5, 0.0688], ["N", 0.6667, 0.8333, 0.0688], ["N", 0.5, 0.0, 0.0688], ["N", 0.6667, 0.3333, 0.0688], ["N", 0.8333, 0.6667, 0.0688], ["N", 0.8333, 0.1667, 0.0688], ["Ga", 0.0, 0.5, 0.1105], ["Ga", 0.1667, 0.8333, 0.1105], ["Ga", 0.0, 0.0, 0.1105], ["Ga", 0.1667, 0.3333, 0.1105], ["Ga", 0.3333, 0.6667, 0.1105], ["Ga", 0.3333, 0.1667, 0.1105], ["Ga", 0.5, 0.5, 0.1105], ["Ga", 0.6667, 0.8333, 0.1105], ["Ga", 0.5, 0.0, 0.1105], ["Ga", 0.6667, 0.3333, 0.1105], ["Ga", 0.8333, 0.6667, 0.1105], ["Ga", 0.8333, 0.1667, 0.1105], ["N", 0.1667, 0.6667, 0.1241], ["N", 0.3333, 1.0, 0.1241], ["N", 0.1667, 0.1667, 0.1241], ["N", 0.3333, 0.5, 0.1241], ["N", 0.5, 0.8333, 0.1241], ["N", 0.5, 0.3333, 0.1241], ["N", 0.6667, 0.6667, 0.1241], ["N", 0.8333, 1.0, 0.1241], ["N", 0.6667, 0.1667, 0.1241], ["N", 0.8333, 0.5, 0.1241], ["N", 0.0, 0.8333, 0.1241], ["N", 1.0, 0.3333, 0.1241], ["Ga", 0.1667, 0.6667, 0.1657], ["Ga", 0.3333, 1.0, 0.1657], ["Ga", 0.1667, 0.1667, 0.1657], ["Ga", 0.3333, 0.5, 0.1657], ["Ga", 0.5, 0.8333, 0.1657], ["Ga", 0.5, 0.3333, 0.1657], ["Ga", 0.6667, 0.6667, 0.1657], ["Ga", 0.8333, 1.0, 0.1657], ["Ga", 0.6667, 0.1667, 0.1657], ["Ga", 0.8333, 0.5, 0.1657], ["Ga", 0.0, 0.8333, 0.1657], ["Ga", 1.0, 0.3333, 0.1657], ["N", 0.0, 0.5, 0.1793], ["N", 0.1667, 0.8333, 0.1793], ["N", 0.0, 0.0, 0.1793], ["N", 0.1667, 0.3333, 0.1793], ["N", 0.3333, 0.6667, 0.1793], ["N", 0.3333, 0.1667, 0.1793], ["N", 0.5, 0.5, 0.1793], ["N", 0.6667, 0.8333, 0.1793], ["N", 0.5, 0.0, 0.1793], ["N", 0.6667, 0.3333, 0.1793], ["N", 0.8333, 0.6667, 0.1793], ["N", 0.8333, 0.1667, 0.1793], ["Ga", 0.0, 0.5, 0.2209], ["Ga", 0.1667, 0.8333, 0.2209], ["Ga", 0.0, 0.0, 0.2209], ["Ga", 0.1667, 0.3333, 0.2209], ["Ga", 0.3333, 0.6667, 0.2209], ["Ga", 0.3333, 0.1667, 0.2209], ["Ga", 0.5, 0.5, 0.2209], ["Ga", 0.6667, 0.8333, 0.2209], ["Ga", 0.5, 0.0, 0.2209], ["Ga", 0.6667, 0.3333, 0.2209], ["Ga", 0.8333, 0.6667, 0.2209], ["Ga", 0.8333, 0.1667, 0.2209], ["N", 0.1667, 0.6667, 0.2345], ["N", 0.3333, 1.0, 0.2345], ["N", 0.1667, 0.1667, 0.2345], ["N", 0.3333, 0.5, 0.2345], ["N", 0.5, 0.8333, 0.2345], ["N", 0.5, 0.3333, 0.2345], ["N", 0.6667, 0.6667, 0.2345], ["N", 0.8333, 1.0, 0.2345], ["N", 0.6667, 0.1667, 0.2345], ["N", 0.8333, 0.5, 0.2345], ["N", 0.0, 0.8333, 0.2345], ["N", 1.0, 0.3333, 0.2345], ["H", 0.3333, 1.0, 0.2562], ["H", 0.1667, 0.1667, 0.2562], ["H", 0.3333, 0.5, 0.2562], ["H", 0.5, 0.8333, 0.2562], ["H", 0.6667, 0.6667, 0.2562], ["H", 0.6667, 0.1667, 0.2562], ["H", 0.8333, 0.5, 0.2562], ["H", 0.0, 0.8333, 0.2562], ["H", 1.0, 0.3333, 0.2562], ["O", 0.7909, 0.1196, 0.6376], ["O", 0.0241, 0.5302, 0.6359], ["O", 0.949, 0.6443, 0.8484], ["Y", 0.118, 0.4684, 0.7238], ["O", 0.008, 0.9941, 0.6903], ["Y", 0.1837, 0.7021, 0.8396], ["O", 0.1813, 0.0183, 0.9178], ["O", 0.1183, 0.3131, 0.7596], ["Ta", 0.9899, 0.3229, 0.9368], ["O", 0.694, 0.3607, 0.8537], ["O", 0.0095, 0.4929, 0.9595], ["O", 0.6611, 0.7979, 0.9607], ["Ta", 0.5101, 0.6599, 0.9378], ["O", 0.4545, 0.1668, 0.8984], ["Ta", 0.5546, 0.6423, 0.7336], ["O", 0.6033, 0.7664, 0.7705], ["Ta", 0.7245, 0.186, 0.7048], ["O", 0.1764, 0.8482, 0.9593], ["Y", 0.9784, 0.319, 0.7942], ["O", 0.3202, 0.1116, 0.7693], ["Y", 0.5791, 0.9256, 0.6518], ["N", 0.1204, 0.7423, 0.7427], ["O", 0.7264, 0.1774, 0.8028], ["O", 0.8373, 0.65, 0.6384], ["O", 0.1214, 0.5706, 0.7988], ["O", 0.3417, 0.8795, 0.9095], ["O", 0.7525, 0.5186, 0.8949], ["Y", 0.7335, 0.449, 0.7364], ["O", 0.3186, 0.2755, 0.8118], ["O", 0.52, 0.9928, 0.962], ["O", 0.3667, 0.6297, 0.8341], ["O", 0.1348, 0.2995, 0.6995], ["O", 0.3706, 0.7072, 0.6375], ["Y", 0.9152, 0.9085, 0.79], ["Ta", 0.2642, 0.9167, 0.7631], ["Y", 0.2596, 0.0633, 0.819], ["O", 0.1743, 0.4437, 0.9167], ["O", 0.4929, 0.6046, 0.6947], ["O", 0.2903, 0.3446, 0.8705], ["Ta", 0.8808, 0.4782, 0.8731], ["O", 0.1129, 0.8245, 0.6847], ["Y", 0.6716, 0.6535, 0.6647], ["O", 0.9346, 0.4537, 0.7583], ["O", 0.3484, 0.5782, 0.7426], ["O", 0.8739, 0.6936, 0.9606], ["Y", 0.9575, 0.7972, 0.7188], ["Y", 0.3578, 0.6714, 0.7833], ["O", 0.5356, 0.5096, 0.8425], ["Ta", 0.0154, 0.6468, 0.7757], ["Y", 0.5669, 0.8008, 0.8597], ["Y", 0.6521, 0.011, 0.7701], ["O", 0.3564, 0.6681, 0.955], ["N", 0.4196, 0.8942, 0.7697], ["Ta", 0.1198, 0.9692, 0.661], ["Ta", 0.6708, 0.1792, 0.8406], ["O", 0.7494, 0.7921, 0.83], ["N", 0.5549, 0.4811, 0.7482], ["Y", 0.1841, 0.661, 0.9233], ["Y", 0.8162, 0.499, 0.9385], ["O", 0.5587, 0.0495, 0.6858], ["Y", 0.0003, 0.1184, 0.7315], ["Y", 0.3096, 0.4696, 0.6665], ["O", 0.814, 0.0765, 0.7041], ["Y", 0.9464, 0.8356, 0.8607], ["Y", 0.9782, 0.1682, 0.6635], ["Y", 0.8416, 0.4734, 0.6629], ["N", 0.8464, 0.6587, 0.7748], ["O", 0.1689, 0.8762, 0.6315], ["O", 0.2136, 0.5858, 0.6875], ["O", 0.4129, 0.5099, 0.7936], ["O", 0.1392, 0.3178, 0.9629], ["O", 0.8745, 0.0735, 0.7735], ["O", 0.477, 0.0234, 0.6318], ["O", 0.9021, 0.3467, 0.6941], ["O", 0.6806, 0.8153, 0.6365], ["Ta", 0.3704, 0.991, 0.8759], ["O", 0.8984, 0.8713, 0.9052], ["O", 0.0181, 0.706, 0.9127], ["O", 0.6809, 0.034, 0.859], ["O", 0.7359, 0.7665, 0.7187], ["O", 0.0131, 0.0163, 0.6348], ["O", 0.0406, 0.9662, 0.7509], ["O", 0.1015, 0.5577, 0.8742], ["O", 0.6896, 0.1955, 0.7427], ["O", 0.9759, 0.1782, 0.9103], ["O", 0.1333, 0.3565, 0.8276], ["O", 0.1439, 0.3242, 0.6368], ["Y", 0.0703, 0.3373, 0.8742], ["O", 0.5967, 0.7955, 0.9062], ["Y", 0.5035, 0.1997, 0.6594], ["Y", 0.8068, 0.9759, 0.9309], ["N", 0.9032, 0.3867, 0.9081], ["O", 0.651, 0.3152, 0.6942], ["O", 0.1917, 0.9161, 0.8595], ["O", 0.6522, 0.3313, 0.9603], ["N", 0.494, 0.4739, 0.6425], ["Y", 0.1906, 0.7098, 0.6567], ["Ta", 0.3331, 0.4322, 0.8334], ["Ta", 0.0307, 0.8643, 0.9338], ["O", 0.8223, 0.5871, 0.7002], ["O", 0.3958, 0.8471, 0.8577], ["O", 0.284, 0.1324, 0.6654], ["O", 0.6828, 0.3304, 0.634], ["N", 0.1578, 0.8359, 0.7972], ["N", 0.4715, 0.1108, 0.8415], ["Y", 0.2882, 0.3177, 0.9332], ["O", 0.4742, 0.5113, 0.9109], ["O", 0.8904, 0.3278, 0.8486], ["Y", 0.3913, 0.0542, 0.9417], ["O", 0.9734, 0.9746, 0.9593], ["Y", 0.6412, 0.6079, 0.801], ["Y", 0.3309, 0.3283, 0.7659], ["Y", 0.5354, 0.3881, 0.8794], ["O", 0.4799, 0.5065, 0.9626], ["O", 0.8476, 0.1687, 0.9597], ["O", 0.3308, 0.1945, 0.9626], ["O", 0.0391, 0.995, 0.8271]]}, "structure_after_r2scan": {"lattice_angstrom": [[9.567, 5.524, 0.0], [-9.567, 5.524, 0.0], [0.0, 0.0, 47.023]], "sites_fractional": [["Ga", 0.0037, 0.5031, 0.5977], ["Ga", 0.1645, 0.8358, 0.5944], ["Ga", 0.9989, 0.9983, 0.5957], ["Ga", 0.1643, 0.3355, 0.5991], ["Ga", 0.3436, 0.6757, 0.5984], ["Ga", 0.3325, 0.1678, 0.5883], ["Ga", 0.4967, 0.4914, 0.6033], ["Ga", 0.6717, 0.8274, 0.5974], ["Ga", 0.4976, 0.008, 0.5931], ["Ga", 0.6738, 0.335, 0.5958], ["Ga", 0.8321, 0.6629, 0.5992], ["Ga", 0.8266, 0.1614, 0.5982], ["N", 0.1727, 0.6706, 0.5837], ["N", 0.3283, 0.9996, 0.58], ["N", 0.1653, 0.1695, 0.583], ["N", 0.3344, 0.5017, 0.5856], ["N", 0.5082, 0.8408, 0.5835], ["N", 0.5029, 0.3332, 0.5833], ["N", 0.6631, 0.6578, 0.5844], ["N", 0.8335, 0.9985, 0.5832], ["N", 0.6695, 0.169, 0.5815], ["N", 0.8385, 0.5031, 0.583], ["N", 0.995, 0.8307, 0.5828], ["N", 0.9962, 0.3312, 0.5845], ["Ga", 0.1677, 0.6663, 0.542], ["Ga", 0.3326, 0.9985, 0.5392], ["Ga", 0.1643, 0.1675, 0.5408], ["Ga", 0.3343, 0.5004, 0.5433], ["Ga", 0.5015, 0.8335, 0.5418], ["Ga", 0.503, 0.3366, 0.5412], ["Ga", 0.6661, 0.6648, 0.5428], ["Ga", 0.8323, 0.9997, 0.5418], ["Ga", 0.6684, 0.1678, 0.5409], ["Ga", 0.835, 0.5016, 0.5418], ["Ga", 0.9979, 0.8319, 0.5415], ["Ga", 0.999, 0.333, 0.5426], ["N", 0.0, 0.5, 0.5278], ["N", 0.1667, 0.8333, 0.5278], ["N", 0.0, 0.0, 0.5278], ["N", 0.1667, 0.3333, 0.5278], ["N", 0.3333, 0.6667, 0.5278], ["N", 0.3333, 0.1667, 0.5278], ["N", 0.5, 0.5, 0.5278], ["N", 0.6667, 0.8333, 0.5278], ["N", 0.5, 0.0, 0.5278], ["N", 0.6667, 0.3333, 0.5278], ["N", 0.8333, 0.6667, 0.5278], ["N", 0.8333, 0.1667, 0.5278], ["Ga", 0.0, 0.5, 0.4862], ["Ga", 0.1667, 0.8333, 0.4862], ["Ga", 0.0, 0.0, 0.4862], ["Ga", 0.1667, 0.3333, 0.4862], ["Ga", 0.3333, 0.6667, 0.4862], ["Ga", 0.3333, 0.1667, 0.4862], ["Ga", 0.5, 0.5, 0.4862], ["Ga", 0.6667, 0.8333, 0.4862], ["Ga", 0.5, 0.0, 0.4862], ["Ga", 0.6667, 0.3333, 0.4862], ["Ga", 0.8333, 0.6667, 0.4862], ["Ga", 0.8333, 0.1667, 0.4862], ["N", 0.1667, 0.6667, 0.4726], ["N", 0.3333, 1.0, 0.4726], ["N", 0.1667, 0.1667, 0.4726], ["N", 0.3333, 0.5, 0.4726], ["N", 0.5, 0.8333, 0.4726], ["N", 0.5, 0.3333, 0.4726], ["N", 0.6667, 0.6667, 0.4726], ["N", 0.8333, 1.0, 0.4726], ["N", 0.6667, 0.1667, 0.4726], ["N", 0.8333, 0.5, 0.4726], ["N", 0.0, 0.8333, 0.4726], ["N", 1.0, 0.3333, 0.4726], ["Ga", 0.1667, 0.6667, 0.431], ["Ga", 0.3333, 1.0, 0.431], ["Ga", 0.1667, 0.1667, 0.431], ["Ga", 0.3333, 0.5, 0.431], ["Ga", 0.5, 0.8333, 0.431], ["Ga", 0.5, 0.3333, 0.431], ["Ga", 0.6667, 0.6667, 0.431], ["Ga", 0.8333, 1.0, 0.431], ["Ga", 0.6667, 0.1667, 0.431], ["Ga", 0.8333, 0.5, 0.431], ["Ga", 0.0, 0.8333, 0.431], ["Ga", 1.0, 0.3333, 0.431], ["N", 0.0, 0.5, 0.4174], ["N", 0.1667, 0.8333, 0.4174], ["N", 0.0, 0.0, 0.4174], ["N", 0.1667, 0.3333, 0.4174], ["N", 0.3333, 0.6667, 0.4174], ["N", 0.3333, 0.1667, 0.4174], ["N", 0.5, 0.5, 0.4174], ["N", 0.6667, 0.8333, 0.4174], ["N", 0.5, 0.0, 0.4174], ["N", 0.6667, 0.3333, 0.4174], ["N", 0.8333, 0.6667, 0.4174], ["N", 0.8333, 0.1667, 0.4174], ["Ga", 0.0, 0.5, 0.3757], ["Ga", 0.1667, 0.8333, 0.3757], ["Ga", 0.0, 0.0, 0.3757], ["Ga", 0.1667, 0.3333, 0.3757], ["Ga", 0.3333, 0.6667, 0.3757], ["Ga", 0.3333, 0.1667, 0.3757], ["Ga", 0.5, 0.5, 0.3757], ["Ga", 0.6667, 0.8333, 0.3757], ["Ga", 0.5, 0.0, 0.3757], ["Ga", 0.6667, 0.3333, 0.3757], ["Ga", 0.8333, 0.6667, 0.3757], ["Ga", 0.8333, 0.1667, 0.3757], ["N", 0.1667, 0.6667, 0.3621], ["N", 0.3333, 1.0, 0.3621], ["N", 0.1667, 0.1667, 0.3621], ["N", 0.3333, 0.5, 0.3621], ["N", 0.5, 0.8333, 0.3621], ["N", 0.5, 0.3333, 0.3621], ["N", 0.6667, 0.6667, 0.3621], ["N", 0.8333, 1.0, 0.3621], ["N", 0.6667, 0.1667, 0.3621], ["N", 0.8333, 0.5, 0.3621], ["N", 0.0, 0.8333, 0.3621], ["N", 1.0, 0.3333, 0.3621], ["H", 0.3333, 1.0, 0.3404], ["H", 0.1667, 0.1667, 0.3404], ["H", 0.3333, 0.5, 0.3404], ["H", 0.5, 0.8333, 0.3404], ["H", 0.6667, 0.6667, 0.3404], ["H", 0.6667, 0.1667, 0.3404], ["H", 0.8333, 0.5, 0.3404], ["H", 0.0, 0.8333, 0.3404], ["H", 1.0, 0.3333, 0.3404], ["Ga", 0.9983, 0.4992, 0.0004], ["Ga", 0.1679, 0.8364, 0.999], ["Ga", 0.9954, 0.9977, 0.9992], ["Ga", 0.1609, 0.3291, 0.0007], ["Ga", 0.3353, 0.664, 0.9985], ["Ga", 0.3308, 0.1726, 0.0001], ["Ga", 0.5055, 0.5001, 0.0019], ["Ga", 0.6631, 0.8276, 0.0001], ["Ga", 0.5033, 0.9974, 0.9995], ["Ga", 0.6602, 0.3268, 0.9991], ["Ga", 0.837, 0.6725, 0.0002], ["Ga", 0.8288, 0.1638, 0.0003], ["N", 0.169, 0.6673, 0.0117], ["N", 0.3346, 0.0032, 0.0125], ["N", 0.1604, 0.1633, 0.0139], ["N", 0.3323, 0.4971, 0.0127], ["N", 0.4973, 0.8272, 0.0137], ["N", 0.499, 0.3325, 0.0146], ["N", 0.6711, 0.6685, 0.0149], ["N", 0.8293, 0.9971, 0.0131], ["N", 0.6662, 0.1653, 0.0142], ["N", 0.8317, 0.5002, 0.0126], ["N", 0.0036, 0.8368, 0.0139], ["N", 0.9957, 0.3325, 0.014], ["Ga", 0.1676, 0.6673, 0.0545], ["Ga", 0.3338, 0.0008, 0.0543], ["Ga", 0.1658, 0.1657, 0.0551], ["Ga", 0.3331, 0.4999, 0.0548], ["Ga", 0.4997, 0.8326, 0.055], ["Ga", 0.5001, 0.3329, 0.0555], ["Ga", 0.6679, 0.6675, 0.0557], ["Ga", 0.8329, 0.9996, 0.0548], ["Ga", 0.6666, 0.1667, 0.0551], ["Ga", 0.8325, 0.4998, 0.0545], ["Ga", 0.0007, 0.8341, 0.0551], ["Ga", 0.999, 0.333, 0.0553], ["N", 0.0, 0.5, 0.0688], ["N", 0.1667, 0.8333, 0.0688], ["N", 0.0, 0.0, 0.0688], ["N", 0.1667, 0.3333, 0.0688], ["N", 0.3333, 0.6667, 0.0688], ["N", 0.3333, 0.1667, 0.0688], ["N", 0.5, 0.5, 0.0688], ["N", 0.6667, 0.8333, 0.0688], ["N", 0.5, 0.0, 0.0688], ["N", 0.6667, 0.3333, 0.0688], ["N", 0.8333, 0.6667, 0.0688], ["N", 0.8333, 0.1667, 0.0688], ["Ga", 0.0, 0.5, 0.1105], ["Ga", 0.1667, 0.8333, 0.1105], ["Ga", 0.0, 0.0, 0.1105], ["Ga", 0.1667, 0.3333, 0.1105], ["Ga", 0.3333, 0.6667, 0.1105], ["Ga", 0.3333, 0.1667, 0.1105], ["Ga", 0.5, 0.5, 0.1105], ["Ga", 0.6667, 0.8333, 0.1105], ["Ga", 0.5, 0.0, 0.1105], ["Ga", 0.6667, 0.3333, 0.1105], ["Ga", 0.8333, 0.6667, 0.1105], ["Ga", 0.8333, 0.1667, 0.1105], ["N", 0.1667, 0.6667, 0.1241], ["N", 0.3333, 1.0, 0.1241], ["N", 0.1667, 0.1667, 0.1241], ["N", 0.3333, 0.5, 0.1241], ["N", 0.5, 0.8333, 0.1241], ["N", 0.5, 0.3333, 0.1241], ["N", 0.6667, 0.6667, 0.1241], ["N", 0.8333, 1.0, 0.1241], ["N", 0.6667, 0.1667, 0.1241], ["N", 0.8333, 0.5, 0.1241], ["N", 0.0, 0.8333, 0.1241], ["N", 1.0, 0.3333, 0.1241], ["Ga", 0.1667, 0.6667, 0.1657], ["Ga", 0.3333, 1.0, 0.1657], ["Ga", 0.1667, 0.1667, 0.1657], ["Ga", 0.3333, 0.5, 0.1657], ["Ga", 0.5, 0.8333, 0.1657], ["Ga", 0.5, 0.3333, 0.1657], ["Ga", 0.6667, 0.6667, 0.1657], ["Ga", 0.8333, 1.0, 0.1657], ["Ga", 0.6667, 0.1667, 0.1657], ["Ga", 0.8333, 0.5, 0.1657], ["Ga", 0.0, 0.8333, 0.1657], ["Ga", 1.0, 0.3333, 0.1657], ["N", 0.0, 0.5, 0.1793], ["N", 0.1667, 0.8333, 0.1793], ["N", 0.0, 0.0, 0.1793], ["N", 0.1667, 0.3333, 0.1793], ["N", 0.3333, 0.6667, 0.1793], ["N", 0.3333, 0.1667, 0.1793], ["N", 0.5, 0.5, 0.1793], ["N", 0.6667, 0.8333, 0.1793], ["N", 0.5, 0.0, 0.1793], ["N", 0.6667, 0.3333, 0.1793], ["N", 0.8333, 0.6667, 0.1793], ["N", 0.8333, 0.1667, 0.1793], ["Ga", 0.0, 0.5, 0.2209], ["Ga", 0.1667, 0.8333, 0.2209], ["Ga", 0.0, 0.0, 0.2209], ["Ga", 0.1667, 0.3333, 0.2209], ["Ga", 0.3333, 0.6667, 0.2209], ["Ga", 0.3333, 0.1667, 0.2209], ["Ga", 0.5, 0.5, 0.2209], ["Ga", 0.6667, 0.8333, 0.2209], ["Ga", 0.5, 0.0, 0.2209], ["Ga", 0.6667, 0.3333, 0.2209], ["Ga", 0.8333, 0.6667, 0.2209], ["Ga", 0.8333, 0.1667, 0.2209], ["N", 0.1667, 0.6667, 0.2345], ["N", 0.3333, 1.0, 0.2345], ["N", 0.1667, 0.1667, 0.2345], ["N", 0.3333, 0.5, 0.2345], ["N", 0.5, 0.8333, 0.2345], ["N", 0.5, 0.3333, 0.2345], ["N", 0.6667, 0.6667, 0.2345], ["N", 0.8333, 1.0, 0.2345], ["N", 0.6667, 0.1667, 0.2345], ["N", 0.8333, 0.5, 0.2345], ["N", 0.0, 0.8333, 0.2345], ["N", 1.0, 0.3333, 0.2345], ["H", 0.3333, 1.0, 0.2562], ["H", 0.1667, 0.1667, 0.2562], ["H", 0.3333, 0.5, 0.2562], ["H", 0.5, 0.8333, 0.2562], ["H", 0.6667, 0.6667, 0.2562], ["H", 0.6667, 0.1667, 0.2562], ["H", 0.8333, 0.5, 0.2562], ["H", 0.0, 0.8333, 0.2562], ["H", 1.0, 0.3333, 0.2562], ["O", 0.7913, 0.1189, 0.6368], ["O", 0.021, 0.531, 0.6366], ["O", 0.9199, 0.6183, 0.8472], ["Y", 0.1062, 0.4565, 0.7253], ["O", 0.9915, 0.9775, 0.6907], ["Y", 0.1567, 0.6767, 0.8401], ["O", 0.165, 0.019, 0.9185], ["O", 0.0983, 0.2959, 0.7597], ["Ta", 0.9706, 0.3189, 0.9381], ["O", 0.6598, 0.3264, 0.8585], ["O", 0.9962, 0.489, 0.9598], ["O", 0.6462, 0.8034, 0.9606], ["Ta", 0.4957, 0.6333, 0.9391], ["O", 0.4326, 0.1446, 0.8968], ["Ta", 0.5426, 0.6251, 0.7368], ["O", 0.5882, 0.7351, 0.7773], ["Ta", 0.7136, 0.1879, 0.7037], ["O", 0.1688, 0.8459, 0.9591], ["Y", 0.9571, 0.3032, 0.7951], ["O", 0.3044, 0.0852, 0.7689], ["Y", 0.5779, 0.9356, 0.6511], ["N", 0.1001, 0.7259, 0.7426], ["O", 0.7042, 0.1736, 0.8032], ["O", 0.8306, 0.6513, 0.6384], ["O", 0.1014, 0.5458, 0.7996], ["O", 0.3244, 0.8665, 0.9093], ["O", 0.7321, 0.5127, 0.8947], ["Y", 0.7233, 0.4409, 0.7367], ["O", 0.2742, 0.2379, 0.8113], ["O", 0.506, 0.985, 0.9618], ["O", 0.3439, 0.5972, 0.8363], ["O", 0.1199, 0.2827, 0.7005], ["O", 0.3728, 0.7242, 0.637], ["Y", 0.8572, 0.8747, 0.7878], ["Ta", 0.2537, 0.8922, 0.7628], ["Y", 0.2167, 0.0262, 0.818], ["O", 0.1464, 0.436, 0.9166], ["O", 0.493, 0.5848, 0.6972], ["O", 0.2561, 0.3117, 0.8719], ["Ta", 0.8524, 0.4554, 0.8737], ["O", 0.0932, 0.8035, 0.6851], ["Y", 0.6584, 0.6445, 0.664], ["O", 0.9203, 0.438, 0.7588], ["O", 0.3402, 0.5649, 0.7446], ["O", 0.8707, 0.6957, 0.9613], ["Y", 0.9421, 0.7886, 0.7204], ["Y", 0.3494, 0.653, 0.7864], ["O", 0.5021, 0.4605, 0.8433], ["Ta", 0.0006, 0.6286, 0.7763], ["Y", 0.5409, 0.7756, 0.8609], ["Y", 0.6285, 0.0163, 0.7702], ["O", 0.345, 0.6439, 0.9567], ["N", 0.4065, 0.8643, 0.7663], ["Ta", 0.1102, 0.9546, 0.6622], ["Ta", 0.6429, 0.1579, 0.8413], ["O", 0.7093, 0.7521, 0.8343], ["N", 0.5419, 0.4631, 0.751], ["Y", 0.1711, 0.6526, 0.9242], ["Y", 0.7969, 0.4975, 0.9388], ["O", 0.5474, 0.0516, 0.6851], ["Y", 0.9727, 0.1017, 0.7324], ["Y", 0.2994, 0.4411, 0.6708], ["O", 0.8041, 0.0792, 0.7007], ["Y", 0.9073, 0.8014, 0.8606], ["Y", 0.9709, 0.1537, 0.6633], ["Y", 0.8385, 0.4802, 0.6637], ["N", 0.8314, 0.6377, 0.7765], ["O", 0.1696, 0.8692, 0.6328], ["O", 0.2128, 0.5679, 0.6882], ["O", 0.3869, 0.4773, 0.7952], ["O", 0.1235, 0.3074, 0.9625], ["O", 0.8423, 0.0599, 0.7727], ["O", 0.4803, 0.0379, 0.6307], ["O", 0.8936, 0.3576, 0.6973], ["O", 0.6703, 0.8118, 0.637], ["Ta", 0.3444, 0.9689, 0.8746], ["O", 0.884, 0.8601, 0.9063], ["O", 0.0045, 0.6971, 0.9137], ["O", 0.6538, 0.012, 0.8593], ["O", 0.7265, 0.7727, 0.7278], ["O", 0.0104, 0.0072, 0.6351], ["O", 0.012, 0.9535, 0.7533], ["O", 0.071, 0.5387, 0.8748], ["O", 0.6717, 0.1917, 0.7416], ["O", 0.9729, 0.1714, 0.9124], ["O", 0.1047, 0.3309, 0.8289], ["O", 0.1413, 0.3186, 0.6378], ["Y", 0.044, 0.3229, 0.8752], ["O", 0.577, 0.7599, 0.9063], ["Y", 0.4958, 0.2094, 0.6581], ["Y", 0.7903, 0.9655, 0.9316], ["N", 0.8715, 0.3674, 0.9091], ["O", 0.6423, 0.3167, 0.693], ["O", 0.1626, 0.8945, 0.8598], ["O", 0.6511, 0.3212, 0.9609], ["N", 0.4844, 0.4571, 0.6427], ["Y", 0.1906, 0.7002, 0.659], ["Ta", 0.3024, 0.3965, 0.8343], ["Ta", 0.0159, 0.8553, 0.9343], ["O", 0.7959, 0.5871, 0.7001], ["O", 0.3668, 0.8198, 0.8578], ["O", 0.2728, 0.1184, 0.6687], ["O", 0.6868, 0.3346, 0.6344], ["N", 0.1556, 0.8096, 0.7971], ["N", 0.4429, 0.0795, 0.8394], ["Y", 0.2175, 0.2483, 0.9286], ["O", 0.4263, 0.4662, 0.9156], ["O", 0.8649, 0.3107, 0.8485], ["Y", 0.3801, 0.0461, 0.941], ["O", 0.9665, 0.9734, 0.9596], ["Y", 0.6152, 0.5702, 0.8039], ["Y", 0.3078, 0.3015, 0.7663], ["Y", 0.5069, 0.3676, 0.8833], ["O", 0.544, 0.5321, 0.9639], ["O", 0.8332, 0.1587, 0.9602], ["O", 0.3226, 0.1922, 0.9614], ["O", 0.9927, 0.9451, 0.8243]]}, "definitions": "The barrier for holes is the channel's valence edge less the insulator's, and that for electrons is the insulator's conduction edge less the channel's. By our own rule, the glass's valence edge passes over one filled level for every 20 anions, which in oxides usually puts it 0.2 to 0.7 eV under the highest, and with nitrogen can put it further. Its conduction edge passes over up to as many empty levels that are spread over fewer than ten atoms.", "run_times": ["r²SCAN and HSE06 on the channel's crystal (4 atoms): 11 s on 16 vCPUs (Intel Xeon).", "melt, quench and vibrations of the glass with PET-MAD, 6 runs (98 atoms): 723 to 1,989 s each on 4 vCPUs (AMD EPYC, Intel Xeon).", "r²SCAN relaxation of the glass in the DFT code, 6 runs (98 atoms): 252 to 1,054 s each on 16 vCPUs (AMD EPYC, Intel Xeon).", "levels of the glass in the DFT code, once with HSE06 and twice with dielectric-dependent PBE0, 6 runs (98 atoms): 212 to 348 s each on 16 vCPUs (AMD EPYC, Intel Xeon).", "melt and quench of the insulator on the channel with PET-MAD, 10 runs (285 atoms): 1,386 to 3,590 s each on 16 vCPUs (AMD EPYC).", "r²SCAN relaxation of the stack in the DFT code, 10 runs (375 atoms): 391 to 868 s each on 16 vCPUs (AMD EPYC, Intel Xeon)."]}